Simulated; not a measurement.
{"formula": "Ba5Re3O15Cl", "space_group": "P6_3cm", "property": "point defect", "of": {"defect": "Cl vacancy"}, "method": {"name": "r²SCAN supercell at one k-point, searched from several starting structures in PBEsol, corrected for its size, and set against HSE06's band edges", "program": "VASP 6.6.1, with our DFT code for the band edges and the permittivity, and pydefect 0.10.1 for the correction", "known_error": "Seven anion vacancies' levels were 0.6 eV from measured ones on average; formation energies were 0.5 eV off for Schottky and Frenkel pairs, nearly all in halides, and a like calculation of neutral oxygen vacancies was 0.8 eV off."}, "notes": ["Charges from +1 to −1 were calculated, in a supercell of 96 atoms whose images lie 11.0 Å apart. There, at one mean-value k-point, away from Γ, VASP relaxed five defect structures with PBEsol, and then, with r²SCAN, the best at each charge that the defect held. A relaxation stops, often at its first step in the second functional, once it is predicted to gain under 4 meV more in the first or 8 meV in the second, and that gain is counted. One that runs out of steps may have up to 50 meV left. The size correction (after Kumagai and Oba) uses a static permittivity of 10.9 to 12.0 by axis.", "The band edges are HSE06's, by our DFT code, 4.1 eV apart. Aligned by the mean electrostatic potential, HSE06's valence-band top lies 0.75 eV below r²SCAN's, and its conduction-band bottom 0.34 eV above r²SCAN's, whose gap is 3.01 eV with the supercell's settings. These values leave out spin–orbit coupling, which narrows the ground state's gap by 0.03 eV. Unless it is said below, a deep level stays put while those edges move, so its depth changes by that edge's shift.", "The remaining notes are on the crystal's structure and ground state.", "The gap in r²SCAN is typically 20 to 30% too narrow, by our tests."], "caution": "Some of these results are doubtful; see the notes after them.", "values": {"stable_charges": null, "transition_levels": null, "formation_energy_with_fermi_level_at_valence_band_top_eV": null, "formation_energy_with_fermi_level_in_mid_gap_eV": null}, "structure": {"cell": {"a": 10.963, "c": 7.811}, "sites": [["Ba", "4b", "1/3", "2/3", 0], ["Ba", "6c", 0.2632, 0, 0.2396], ["Re", "6c", 0.3916, 0, 0.7946], ["O", "6c", 0.2965, 0, 0.6165], ["O", "12d", 0.1304, 0.5527, 0.2551], ["O", "12d", 0.1316, 0.3897, 0.9353], ["Cl", "2a", 0, 0, 0.4565]], "relaxed_in": "r²SCAN", "starting_structure": "a calculated one from the Materials Project"}, "ground_state": {"method": "r²SCAN", "program": "our DFT code", "energy_above_hull_meV_per_atom": 0, "magnetic_order": "none"}, "notes_on_the_results": {"notes": ["The defect's levels aren't settled, since at a charge of −1 a run didn't finish or didn't settle.", "The study goes on without counting those runs of the defect, so none of the numbers below is settled. That leaves no calculated state at a charge of −1, though one there may be stable. It may lie far lower, so any formation energy below may be far too high, and any charge beyond those that were calculated is a guess. As the Fermi level rises through the gap, the defect's charge goes from +1 to 0. (+1/0) lies 2.92 eV above the valence-band top and 1.18 eV below the conduction-band bottom: its electron traps itself on a single Re (one with 5 O neighbours). That comes from the closed shell's own orbital, counted from the band edge, which avoids the self-interaction that spreads such a carrier. This level moves with that edge, so HSE06's shift is no part of its depth. A missing state could only deepen the donor level.", "At a charge of +1, its 6 nearest Ba (at first 3.35 to 3.64 Å away) move about 0.15 Å outwards, its 9 nearest O (at first 3.48 to 3.77 Å away) move about 0.05 Å inwards, and its 2 nearest Cl (at first 3.91 Å away) move about 0.3 Å inwards. At a charge of 0 the defect has the trapped electron. 64% of its orbital is on one Re, with 31% in all on four O nearby. The Re's 5 bonds to O, of 1.75 to 1.85 Å, lengthen by between 0.00 and 0.06 Å. Farther out, one Cl at 4.82 Å moves most, by 0.15 Å.", "Formation energy, not settled: −1.96 eV with the Fermi level in mid-gap (−4.01 eV at the valence-band top and −1.10 eV at the conduction-band bottom), under the conditions of growth that favour the defect most, with a chemical potential, counted from the element at 0 K, of −4.38 eV for Cl, in equilibrium with solid BaRe₂O₈ (structure by analogy), solid Ba₁₁Re₄O₂₄ (structure by analogy) and solid Ba₃Re₂O₉ from the Materials Project. Under the conditions that favour it least, it costs 2.88 eV more. Where the energy is below zero, the defect would form until it had moved the Fermi level.", "At a charge of 0 the defect can capture a hole from the valence-band top, which frees 2.92 eV. Its luminescence isn't settled, since its levels aren't, so these numbers are only for information. The atoms then move, by 3.3 amu^½ Å in mass-weighted distance, and give 0.83 eV to phonons, so the emission peaks at 2.09 eV. Of that relaxation, 0.25 eV is the correction for the cell's size, mostly for the ions' polarisation beyond it. The motion and its forces are only those within the cell. By the forces that set off that motion, the phonons' mean energy is 71 meV, and so the Huang–Rhys factor is 12. That makes the band 0.57 eV wide at half its height in the cold, and 0.61 eV at 300 K. The two states' parabolas cross 1.3 eV up, which is the classical barrier to capture without light. Any error in HSE06's gap passes into these energies.", "At a charge of −1 at least one starting structure didn't settle, or rearranged the whole cell, and is left out."]}, "run_times": {"this_property": ["Our DFT code, r²SCAN single point (48 atoms, 3×3×3 k-mesh): 29 s on 4 vCPUs (AMD EPYC 9R45).", "Our DFT code, HSE06 single point with band energies (48 atoms, 12 k-points, bands at 1 k-point): 3.5 min on 32 vCPUs (Intel Xeon).", "Our DFT code, r²SCAN single point with band energies (48 atoms, 36 k-points, bands at 4 k-points): 27 s on 16 vCPUs (Intel Xeon).", "Our DFT code, r²SCAN DFPT Γ-point phonons, permittivity and Born charges with their ground state (48 atoms, 3×3×3 k-mesh, further k-points of its own for the field's response): 11 s on one H100 GPU.", "pydefect, finite-size charge corrections, 9 runs: 2 to 3 s each on 4 vCPUs (AMD EPYC), summing to 21 s.", "Its runs, timed or not, include those on the perfect crystal, and any on an element, but not those behind its hull of competing phases."]}}